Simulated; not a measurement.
{"formula": "CaLaY2", "space_group": "R3m", "property": "optical response and colour of a metal", "method": {"name": "r²SCAN", "program": "dft", "known_error": "In our tests on 21 metals, its reflectance near 633 nm missed the measured one by 4 percentage points in the median, but by 19 to 28 in copper, TiN and AuAl₂, and in an earlier test by 38 in VN."}, "notes": ["The spectrum is that of independent particles, without local fields or spin–orbit coupling. The free electrons' damping isn't calculated, but taken as 0.1 eV. The transitions between bands are smeared by 0.1 eV, and their lifetimes, which would smooth peaks and dips, are left out.", "A reflectance is a flat surface's at normal incidence, and the colour is that of its mirror reflection in daylight. They and ε are means over polarisations. The film is free-standing and has that mean ε, and the sunlight is AM1.5G. The sphere is far smaller than the wavelength, and a value for a range is a mean over photon energy. The dip is the lowest clear local minimum from 390 to 750 nm, and its place is only rough.", "These are the figures of the magnetic order that is given, and can change much with that order. The plasma energy and colour can be far off if the moments are false. r²SCAN misplaces the f levels of La, so the transitions from or to them are unreliable.", "The lowest plasmon is taken as the first energy at which ε₁ rises through zero with an ε₂ under 2, or under 5 if that zero is sharp. The strongest peak of energy loss can lie far higher.", "The remaining notes are on the crystal's structure and ground state.", "r²SCAN can give a metal moments that are too large, or that the real one lacks, and can choose the wrong order."], "values": {"unscreened_plasma_energy_of_free_electrons_eV": 1.83, "least_unscreened_plasma_energy_over_polarisations_eV": 1.75, "polarisation_of_plasmon_and_onset": "along c", "lowest_plasmon_eV": 6.12, "interband_onset_eV": null, "reflectance_percent": {"450 nm": 60, "550 nm": 58, "633 nm": 57, "650 nm": 58}, "permittivity_at_633_nm": {"ε1": -4.7, "ε2": 17}, "dip_in_reflectance": {"wavelength_nm": 610, "reflectance_percent": 56}, "interband_ε2": {"0.5 eV": 67, "0.75 eV": 42, "1 eV": 32, "1.25 eV": 33, "1.5 eV": 25, "2 eV": 17, "3 eV": 7.3, "5 eV": 3.2}, "plasmonic_quality_−ε1/ε2_at_633_nm": 0.28, "colour_CIELAB": {"L*": 81, "a*": -1, "b*": -2, "C*": 2}, "sunlight_absorbed_by_an_opaque_piece_percent": 40, "daylight_through_a_10_nm_film_percent": 27, "width_of_hyperbolic_range_eV": 0.0, "absorption_of_a_small_sphere_in_water_um2_per_um3": {"400 to 700 nm": 22, "700 to 1350 nm": 5.3}, "mean_interband_ε2_from_800_to_2500_nm": 38}, "structure": {"cell": {"a": 3.722, "c": 36.829}, "sites": [["Ca", "3a", 0, 0, 0], ["La", "3a", 0, 0, 0.1661], ["Y", "3a", 0, 0, 0.5795], ["Y", "3a", 0, 0, 0.7528]], "relaxed_in": "r²SCAN", "starting_structure": "a calculated one from the Alexandria database"}, "ground_state": {"method": "r²SCAN", "program": "dft", "energy_above_hull_meV_per_atom": 57, "magnetic_order": "ferrimagnetic"}, "notes_on_the_results": {"notes": ["The free electrons' plasma energy is 1.83 eV (1.8 across c and 2.0 along c). The plasmon is given for light polarised along c, where the crystal conducts best. That polarisation's ε₁ first rises through zero at 0.19 eV, but with an ε₂ of 56 that is too damped to count as a plasmon. The lowest zero that is sharp, or has little loss, is the plasmon at 6.12 eV. By axis, the lowest plasmons are: none under 8 eV (a zero at 0.15 eV is too damped) across c and 6.12 eV (a zero at 0.19 eV is too damped) along c.", "Up to 8 eV, the mean ε₂ of the transitions between bands has local peaks of 68 at 0.5 eV and 3.6 at 7.0 eV. For light polarised along c, the ε₂ of the transitions between bands is already over 1 at 0.3 eV, the lowest energy that is looked at, so no onset is given. A clear window, in which it stays under 1 just above the plasmon, is looked for only where the plasmon lies under 5 eV.", "At 633 nm, depending on the polarisation, it reflects 59% across c and 54% along c, a contrast of 5 points.", "The absorption of a small sphere of it in water has no strong, clear peak between 0.5 and 5 eV, but rises to 121 μm² per μm³ by 5 eV. The sphere's plasmon needs ε₁ near −3.5 and a small ε₂.", "From 6.12 eV to 6.51 eV, ε₁ is negative for one polarisation and positive for another, and that is the widest of several such stretches. But to count as hyperbolic it has to be larger in size than ε₂ in both, and no such range is 0.05 eV wide. Within that stretch it comes nearest at 6.21 eV, where ε is −0.39 + 2.5i across c and 0.29 + 1.9i along c."]}, "run_times": {"this_property": ["r²SCAN single point with independent-particle optics (4 atoms, 1,568 k-points, 90 bands, k·p interpolation between the k-points, spin-polarised): 1.8 min on 16 vCPUs (AMD EPYC)."]}}